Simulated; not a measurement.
{"property": "migration barrier, by several methods", "host": "SiC", "host_structure": "3C", "defect": "interstitial S", "charge": 0, "unpaired_electrons": 0, "definition": "The highest point of the lowest path that was found on which the guest can travel without end in at least one direction, counted from the defect's lowest form (a form is a relaxed local minimum), at a fixed charge and spin. As for diffusion in equilibrium, the path needn't pass through that form, though a guest that starts there has to get out of it first. The guest may take a host atom's site while that atom stays beside it (within 3.3 Å for the lowest form, unless the path has a lower one, and about 4.7 Å on the way, or 0.3 Å more in the larger cell). It leaves out the energy to form the defect, and any trapping at others. That path is r²SCAN's, for travel in all three dimensions. A rough first look in r²SCAN tried the charges +2, 0 and −2, and set aside −2, for which it had no lowest form that held its carriers. This one was taken as the lowest of the rest over part of the gap. It needn't be the stable one at a given Fermi level.", "in_every_method": "The structures are r²SCAN's, in fixed supercells on the host's r²SCAN lattice, and the other methods' values are at those. A method shares the doubts of those that it builds on. There is no zero-point, thermal or spin–orbit term, and the two functionals have no added dispersion term. The values are for supercells with no spin polarisation, and a state with opposite moments on two parts of the defect can be lower.", "check_against_measurements": "Only the two functionals were set against measurements of anything like this defect. The search can miss a lower form or path, which no later method would mend, and a measured barrier can include trapping or be along a harder direction.", "methods": [{"method": "r²SCAN", "program": "dft", "how": "Plane-wave PAW DFT, on the host's r²SCAN lattice, with the supercell fixed and all atoms free. Forms were relaxed from many starts and joined by climbing-image elastic bands, in r²SCAN at 420 eV, in 128 sites with one mean-value k-point. The search then went on from its low forms and hops in 250 sites with one mean-value k-point. In all it took 74 relaxations and 67 bands in r²SCAN. r²SCAN's barrier is from single points on the deciding structures, at 520 eV with 2×2×2 k-points. Those runs were made earlier, and aren't among the times below.", "known_error": "It missed 10 loosely measured barriers of interstitials, most in nitrides, by 0.43 eV on average (at worst 1.15 too low).", "doubts": ["Some of these results are doubtful; see the notes after them."], "barrier_eV": 1.29, "notes_on_the_results": {"doubts": ["r²SCAN's barrier changed by +0.32 eV from the smaller supercell to the larger, so it may not be converged in the cell's size."]}}, {"method": "HSE06", "program": "dft", "how": "r²SCAN's value, plus the change from r²SCAN to HSE06 in self-consistent single points, in 128 sites at 520 eV with one mean-value k-point.", "known_error": "With its own structures it did about as well as r²SCAN on those.", "barrier_eV": 1.38}, {"method": "RPA+ on r²SCAN's orbitals", "program": "dft", "how": "r²SCAN's value, plus the change from r²SCAN to exact exchange with random-phase correlation and a local short-range correction, evaluated once on r²SCAN's orbitals. That is for the whole cell of 128 sites at 500 eV, without the cores' correlation, at the one k-point (½, ½, 0).", "known_error": "It wasn't checked on this sort of defect, and was no nearer than r²SCAN to other guests' measured barriers. Another k-point moved its change by up to 0.24 eV in a test with a small gap, and by 0.03 or less in four others.", "barrier_eV": 1.4, "each_run_with_its_scf": ["24.6 minutes on 32 vCPUs, with 24 GiB", "23.4 minutes on 32 vCPUs, with 24 GiB"]}, {"method": "RPA+ on HSE06's orbitals", "program": "dft", "how": "HSE06's value, plus the change from HSE06 to exact exchange with random-phase correlation and a local short-range correction, evaluated once on HSE06's orbitals. That is for the whole cell of 128 sites at 500 eV, without the cores' correlation, at the one k-point (½, ½, 0).", "known_error": "It wasn't checked on this sort of defect, and was no nearer than r²SCAN to other guests' measured barriers. Other k-points moved its change by up to 0.05 eV in five hops in Si and Ge.", "barrier_eV": 1.38, "each_run_with_its_scf": ["30.3 minutes on 32 vCPUs, with 38 GiB", "26.6 minutes on 32 vCPUs, with 38 GiB"]}, {"method": "CCSD(T) embedded in RPA+", "program": "dft", "how": "The value in RPA+ on HSE06's orbitals, plus the change when coupled cluster with singles, doubles and perturbative triples replaces it for 54 electrons on and around 1 S, 10 Si and 6 C, in the same cell and at the same k-point. It keeps about 8 to 11 virtual natural orbitals for each occupied one, with an MP2 correction for more. The rest of the crystal stays in RPA+.", "known_error": "It wasn't checked on this sort of defect, and was no nearer than r²SCAN to other guests' measured barriers. A larger region or more virtual orbitals moved it by up to 0.03 eV in five simple closed-shell hops.", "doubts": ["Some of these results are doubtful; see the notes after them."], "barrier_eV": 1.33, "each_run_with_its_scf_and_rpa": ["63.0 minutes on 32 vCPUs, with 40 GiB", "63.7 minutes on 32 vCPUs, with 40 GiB"], "notes_on_the_results": {"doubts": ["The region's orbitals weren't clearly set apart from the rest in both structures, so the two regions may not be alike."]}}], "warnings_in_those_runs": {"correlation_precision": "With these settings, the correlated method runs partly below double precision."}, "structures": {"about": "r²SCAN's places in the smaller cell, in Å, of the atoms near the change, at the minimum and then at the saddle, where like atoms are paired by nearness. The saddle needn't lie beside the minimum, so the arrows needn't show a single hop, and an atom's periodic image may be nearer to the guest than the place that is shown. A star marks CCSD(T)'s region.", "unit_cell_ang": [[4.356, 0.0, 0.0], [0.0, 4.356, 0.0], [0.0, 0.0, 4.356]], "supercell_ang": [[0.0, 8.713, 8.713], [8.713, 0.0, 8.713], [8.713, 8.713, 0.0]], "atoms": ["S* 0.00 0.00 0.00 → 0.29 -0.30 0.00", "Si* 0.65 -0.67 1.69 → 0.29 -0.31 1.90", "C* -1.18 1.16 -0.21 → -1.05 1.04 -0.08", "C* -0.79 -1.50 2.43 → -0.88 -1.48 2.48", "C* 1.48 0.78 2.43 → 1.46 0.86 2.48", "C* 1.56 -1.58 0.16 → 1.64 -1.65 -0.08", "Si* 0.25 2.00 -1.12 → 0.26 1.94 -1.06", "Si* -2.01 -0.27 -1.11 → -1.95 -0.27 -1.06", "Si* 0.30 -2.47 -0.97 → 0.33 -2.54 -1.06", "Si* 2.46 -0.31 -0.98 → 2.53 -0.34 -1.06", "Si* 0.31 -2.57 3.46 → 0.31 -2.55 3.45", "Si* 2.55 -0.32 3.46 → 2.54 -0.32 3.45", "C* 1.38 0.81 -2.14 → 1.39 0.79 -2.14", "C* -0.82 -1.39 -2.13 → -0.80 -1.40 -2.14", "Si* -1.88 -0.31 3.40 → -1.95 -0.29 3.45", "Si* 0.29 1.87 3.40 → 0.27 1.94 3.45", "Si* 2.58 -2.59 1.24 → 2.52 -2.53 1.20", "C 1.40 -1.42 4.49 → 1.39 -1.40 4.49", "C -0.79 0.78 4.48 → -0.81 0.79 4.49", "Si -1.98 1.96 1.19 → -1.94 1.92 1.20", "C 1.41 -3.61 2.32 → 1.38 -3.57 2.30", "C 3.59 -1.42 2.31 → 3.56 -1.40 2.30", "Si -1.86 -2.46 1.19 → -1.87 -2.46 1.18", "Si 2.45 1.85 1.19 → 2.45 1.85 1.18", "Si 0.28 -0.29 -3.20 → 0.29 -0.30 -3.21", "C 1.35 2.94 0.09 → 1.36 2.94 0.10", "C -2.96 -1.37 0.09 → -2.96 -1.37 0.10"]}, "run_times": ["r²SCAN single point, in the DFT code, 2 runs (129 atoms): 9 s each on 16 vCPUs (AMD EPYC).", "HSE06 single point, in the DFT code, 2 runs (129 atoms): 48 to 55 s each on 16 vCPUs (AMD EPYC).", "RPA+ single point on r²SCAN's orbitals, in the DFT code, 2 runs (129 atoms): 1,407 to 1,476 s each on 32 vCPUs (AMD EPYC).", "RPA+ single point on HSE06's orbitals, in the DFT code, 2 runs (129 atoms): 1,598 to 1,819 s each on 32 vCPUs (AMD EPYC).", "CCSD(T) within RPA+ single point on HSE06's orbitals, in the DFT code, 2 runs (129 atoms): 3,779 to 3,826 s each on 32 vCPUs (AMD EPYC)."]}